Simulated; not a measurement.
{"formula": "YBi(PO4)2", "space_group": "I-4m2", "property": "Seebeck coefficient against doping and temperature", "of": {"carriers": "electrons"}, "method": {"name": "Boltzmann equation at a constant relaxation time, on HSE06's bands with spin–orbit coupling, as our own script fitted them to its levels and r²SCAN's", "program": "The DFT code and BoltzTraP2 26.3.1", "known_error": "In our only tests with gaps over 1 eV in r²SCAN, on three oxides and TiCoSb, whose gaps reach 2.2 eV, it fell short of all 14 measured coefficients, typically by a third."}, "notes": ["BoltzTraP2 interpolated the bands from 179 k-points that symmetry leaves distinct, and misses further points near the edges by about 1 meV.", "Each mass is that of one parabolic band with as many electrons and the same conductivity or Seebeck coefficient.", "The values without an axis are for grains of all orientations side by side.", "While one sign of carrier conducts, the coefficient depends on how the relaxation time changes with energy, and not on its length. The second set of values has scattering in proportion to the density of states, which in doped crystals missed measurements by more, nearly always falling short, and sometimes had the wrong sign.", "Doping only moves the Fermi level in the static crystal's bands, which is crude at 10²¹ per cm³. Phonon drag and polarons are left out, and whether the crystal can be so doped or so heated isn't calculated.", "The remaining notes are on the crystal's structure and ground state.", "With spin–orbit coupling a gap in r²SCAN is usually too narrow, so it needn't be nearer the real one than the gap without."], "structure": {"cell": {"a": 7.015, "c": 6.11}, "sites": [["Y", "2a", 0, 0, 0], ["Bi", "2c", 0, 0.5, 0.25], ["P", "2b", 0, 0, 0.5], ["P", "2d", 0, 0.5, 0.75], ["O", "8i", 0.1696, 0, 0.6606], ["O", "8i", 0.3247, 0, 0.0966]], "relaxed_in": "r²SCAN", "starting_structure": "a calculated one, made by putting other elements into a structure from the Materials Project or the Crystallography Open Database and relaxing it with the learned potential PET-OMat"}, "values": {"net_doping_per_cm3": [1e+18, 1e+19, 1e+20, 1e+21], "seebeck_coefficient_microvolt_per_K": {"300 K": [-607, -410, -222, -96], "600 K": [-720, -522, -327, -152], "900 K": [-769, -571, -373, -183]}, "seebeck_coefficient_with_scattering_by_density_of_states_microvolt_per_K": {"300 K": [-544, -346, -158, -35], "600 K": [-641, -443, -249, -96], "900 K": [-707, -509, -314, -142]}, "seebeck_coefficient_by_axis_microvolt_per_K": {"a": {"300 K": [-617, -420, -231, -102], "600 K": [-729, -531, -336, -158], "900 K": [-775, -577, -379, -186]}, "c": {"300 K": [-578, -380, -191, -62], "600 K": [-677, -479, -285, -120], "900 K": [-735, -537, -340, -158]}}, "conductivity_over_relaxation_time_1e18_per_ohm_m_s": {"300 K": [0.014, 0.14, 1.4, 13], "600 K": [0.013, 0.13, 1.3, 12], "900 K": [0.011, 0.11, 1.1, 11]}, "conductivity_over_relaxation_time_by_axis_1e18_per_ohm_m_s": {"a": {"300 K": [0.015, 0.15, 1.6, 16], "600 K": [0.015, 0.15, 1.5, 15], "900 K": [0.014, 0.14, 1.4, 14]}, "c": {"300 K": [0.01, 0.1, 0.97, 5.9], "600 K": [0.0071, 0.071, 0.68, 5.0], "900 K": [0.0053, 0.053, 0.52, 4.3]}}, "fermi_level_above_the_conduction_band_bottom_eV": {"300 K": [-0.12, -0.06, 0.01, 0.13], "600 K": [-0.3, -0.18, -0.05, 0.1], "900 K": [-0.5, -0.32, -0.14, 0.07]}, "conductivity_mass_in_electron_masses": {"300 K": [2.0, 2.0, 2.1, 2.2], "600 K": [2.2, 2.2, 2.2, 2.4], "900 K": [2.5, 2.5, 2.5, 2.6]}, "seebeck_mass_in_electron_masses": {"300 K": [2.4, 2.4, 2.5, 3.4], "600 K": [2.9, 2.9, 2.9, 3.1], "900 K": [2.8, 2.8, 2.8, 2.7]}, "highest_power_factor_over_relaxation_time_1e10_W_per_m_K2_s": {"300 K": 12, "600 K": 27, "900 K": 36}, "doping_at_that_power_factor_per_cm3": {"300 K": 1e+21, "600 K": 1e+21, "900 K": 1e+21}, "seebeck_coefficient_at_that_power_factor_microvolt_per_K": {"300 K": -96, "600 K": -152, "900 K": -183}, "with_a_coefficient_of_at_least_100_microvolt_per_K": {"highest_power_factor_over_relaxation_time_1e10_W_per_m_K2_s": {"300 K": 11}, "doping_at_that_power_factor_per_cm3": {"300 K": 9e+20}, "seebeck_coefficient_at_that_power_factor_microvolt_per_K": {"300 K": -100}}, "gap_of_these_bands_eV": 4.96}, "ground_state": {"method": "r²SCAN", "program": "dft", "energy_above_hull_meV_per_atom": 22, "magnetic_order": "none"}, "notes_on_the_results": {"notes": ["The bands are r²SCAN's, corrected by a fit to HSE06's own levels at 52 k-points. Near the edges the fit misses a point that is left out of it by about 3 meV, on average.", "The bands have a gap of 4.96 eV, against a gap of 4.18 eV in r²SCAN with spin–orbit coupling.", "Within 0.3 eV of their bottom, the conduction bands have minima at the zone-boundary point k = (0.5, 0.5, 0.5) (2 valleys, in one spin–orbit branch) and at the zone-boundary point k = (0.5, 0.5, 0.5) (2 valleys, in one spin–orbit branch, 0.11 eV higher). Here k is in the reciprocal axes of the conventional cell. Valleys with a barrier of under 15 meV between them count as one. Where the coupling parts the spins, a valley that is named for a point may lie beside it.", "The highest power factor is sought among the dopings of 10¹⁷ to 10²¹ per cm³ that give the coefficient the carriers' own sign, and leave the Fermi level within 0.5 eV of the gap. At 300, 600 and 900 K it is still rising at one of those limits. At 300 K its coefficient is under 100 μV/K in size, so the carriers' own conduction of heat would leave a poor thermoelectric.", "The remaining notes are on the crystal's structure and ground state.", "Without spin–orbit coupling, a wide gap in r²SCAN of an oxide of Bi is typically within about 10% of the measured edge of absorption."]}, "run_times": {"this_property": ["r²SCAN+SOC single point with band energies, 4 runs (12 atoms, 4×4×4 k-mesh): from 7 s (bands at 31 k-points) to 35 s (bands at 122 k-points) on 16 vCPUs, summing to 69 s.", "r²SCAN+SOC single point with band energies (12 atoms, 4×4×4 k-mesh, bands at 6 k-points): 33 s on 4 vCPUs (Intel Xeon).", "Gaussian-process model of a hybrid's correction to the bands, 3 runs: 1 to 2 s each on 4 vCPUs (AMD EPYC), summing to 4 s.", "HSE06+SOC single point with band energies, 2 runs (12 atoms, 3×3×3 k-mesh, light settings): 55 s (bands at 20 k-points) and 1.9 min (bands at 26 k-points) on 16 vCPUs.", "BoltzTraP2, band interpolation and Boltzmann transport (12 atoms, 10 bands, 179 irreducible k-points): 5 s on 4 vCPUs (AMD EPYC).", "BoltzTraP2, band interpolation and search for valleys (12 atoms, 10 bands, 179 irreducible k-points): 3 s on 4 vCPUs (AMD EPYC).", "Together these used 67 vCPU-minutes."]}}